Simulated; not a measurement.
{"formula": "Ag2NiRhO4", "space_group": "P2/m", "property": "surface energy and work function", "of": {"face": "(1 0 0)", "terminations": ["O, with AgRh at 0.57 Å beneath it as cut", "O, with AgNi at 0.56 Å beneath it as cut"]}, "method": {"name": "r²SCAN on a slab", "program": "dft", "known_error": "In our r²SCAN tests on four faces of Fe and Ni, work functions were 0.25 to 1.0 eV too low, and Fe's mean surface energy matched measurement; other magnets' are untested."}, "notes": ["The slab was started in the crystal's magnetic order, and no other was tried at the face.", "The surface stress is rough: in our test on one face of a metal, it went from 0.8 to 1.9 N/m with the mesh and the thickness.", "The moments are sizes, for each element's outermost atoms, however deep those lie. Each is within a sphere whose radius is about 0.4 of its atom's shortest bond, so a change in that bond at the face changes the value by that alone.", "The cut breaks 10.4 Ag–Ag (3.01 Å), 5.2 Ni–O (2.03 Å) and 5.2 Rh–O (2.02 Å) bonds per nm², for the two new faces together.", "The slab's two sides differ, so its energy and stress are their means, and any pair of numbers is in the order of the terminations.", "The slab's atoms weren't shaken in DFT, so any distortion that orders the orbitals at the face may have been missed. In our tests with a U on six faces whose ions have a choice of orbitals, shaking lowered two surface energies, by 12 and 23%.", "The slab is bare and stoichiometric. A learned potential (PET-OMat) chose its cut and starting positions, from which r²SCAN relaxed it, with its middle held. A reconstruction may have been missed, and no other thickness was tried.", "The remaining notes are on the crystal's structure and ground state.", "Without a U, r²SCAN can turn an insulating oxide or halide with moments into a metal.", "r²SCAN can give a metal moments that are too large, or that the real one lacks, and can choose the wrong order."], "caution": "Some of these results are doubtful; see the notes after them.", "values": {"mean_surface_energy_J_per_m2": 0.99, "work_function_eV": [4.73, 5.29], "mean_tensile_surface_stress_averaged_over_directions_N_per_m": 0.7, "outer_atoms_move_out_from_slab_middle_A": [{"O": -0.05}, {"O": -0.15}], "moment_within_spheres_of_topmost_atoms_μB": [{"Ni": 1.32}, {"Ni": 0.98}], "their_moment_within_spheres_in_the_crystal_μB": [{"Ni": 1.21}, {"Ni": 1.21}]}, "structure": {"cell": {"a": 5.229, "b": 2.994, "c": 6.409, "beta": 105.25}, "sites": [["Ag", "1a", 0, 0, 0], ["Ag", "1e", 0.5, 0.5, 0], ["Ni", "1f", 0, 0.5, 0.5], ["Rh", "1g", 0.5, 0, 0.5], ["O", "2m", 0.1117, 0, 0.3428], ["O", "2n", 0.3875, 0.5, 0.6661]], "relaxed_in": "r²SCAN", "starting_structure": "a guess, made by putting other elements into another crystal's structure, and relaxing or resizing it with learned potentials", "slab": {"atoms": 24, "thickness_A": 15.1, "surface_cell": {"a": 2.99, "b": 6.41, "gamma": 90.0}}}, "ground_state": {"method": "r²SCAN", "program": "dft", "energy_above_hull_meV_per_atom": 0, "magnetic_order": "ferromagnetic"}, "notes_on_the_results": {"notes": ["In r²SCAN+U (U = 2.4 eV on Ni) the crystal is a metal. Here it's relaxed and cut without the U, which our slabs keep only for closed shells, or for magnets with a clear gap. The slab's d or f electrons may still have settled in other orbitals than the crystal's, which isn't checked directly."]}, "run_times": {"this_property": ["The learned potential PET-OMat, first guess at the structure, which DFT may not use (8 atoms): 8 s on 4 vCPUs (AMD EPYC).", "The learned potential PET-OMat, screening and relaxations of candidate slabs, 3 runs (at most 96 atoms): from 62 s (1 face) to 4.1 min (13 faces) on 16 vCPUs (Intel Xeon), summing to 6.5 min.", "r²SCAN relaxation in a fixed cell, 4 runs (spin-polarised, cell with vacuum): from 99 s (24 atoms, 78 k-points, 5 steps) to 6.7 min (32 atoms, 52 k-points, 17 steps) on 16 vCPUs (Intel Xeon), summing to 14 min.", "r²SCAN single point, 8 runs (spin-polarised): from 28 s (8 atoms, 1,872 k-points) to 4.9 min (40 atoms, 72 k-points, cell with vacuum) on 16 vCPUs, summing to 17 min.", "Together these used 10 vCPU-hours.", "These runs were for 4 cuts of its faces together."]}}